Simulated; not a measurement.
{"title": "CBr₄(g) → CBr₃* + Br*, at two bonded surface atoms (bare In and bare As) on InAs(110)", "sort": "dissociative adsorption", "process": "epitaxy on InAs from the vapour, or its doping, pretreatment or contamination", "equation": "CBr₄(g) → CBr₃* + Br*", "surface": "InAs(110): unreconstructed, and the face of cleavage rather than the usual one of growth. It is clean. The site is two bonded surface atoms (In and As), which are bare. In the equation, * marks a group on the surface.", "molecules": ["carbon tetrabromide"], "series": [{"series": "dissociative adsorption, as the crystal changes (reaction: CBr₄(g) → CBr₃* + Br*; face: (110); cover of the other sites: none; site: two bonded surface atoms)", "what_changes": "the crystal", "here": "InAs, at two bonded surface atoms (bare In and bare As)"}, {"series": "dissociative adsorption, as the reaction changes (crystal: InAs; face: (110); cover of the other sites: none; at two bonded surface atoms (bare In and bare As))", "what_changes": "the reaction", "here": "CBr₄(g) → CBr₃* + Br*"}, {"series": "dissociative adsorption, as the face changes (reaction: CBr₄(g) → CBr₃* + Br*; crystal: InAs; cover of the other sites: none)", "what_changes": "the face", "here": "(110), at two bonded surface atoms (bare In and bare As)"}], "method": {"slab": "The slab has 5 atomic layers, and was built at the bulk's r²SCAN+rVV10 lattice constants. Its lowest layer is held, as is the underside's ending of H. The top's reconstruction and cover were chosen, and weren't tested against others. For this record DFT relaxed all but the 24 held atoms of the slab's 72 (In₃₀As₃₀H₁₂), in a periodic cell of 12.90 by 12.17 Å at 90° (1.57 nm²) that is 30 Å high.", "dft": "Plane-wave PAW DFT in our DFT code, with a cutoff of 510 eV (around which the plane waves fade out), a 2×2 mesh of k-points shifted from Γ by 0.5 and 0.5 of a step, Gaussian smearing of 0.02 eV and a dipole correction. Each gas is one molecule in a box, at the same cutoff. Structures were converged on r²SCAN+rVV10's own forces, to 0.03 eV/Å unless a doubt says otherwise, by our optimiser, in which a learned potential only chooses the next point. Each energy is then a single point with a search for lower electronic states, magnetic ones included. The values in HSE06-D3(BJ), rev-vdW-DF2 and RPBE are such single points on r²SCAN+rVV10's structures, and not those methods' own minima or saddles. RPBE has no dispersion term, so can put a state that dispersion binds, as it does a large adsorbed molecule, far too high.", "search": "Paths were searched with the potential PET-MAD (PET-MAD-S 1.6, learned from r²SCAN without spin), with D3(BJ) added. From 2 choices of reacting atoms it relaxed 94 poses with the bonds half made, tried to climb from 0 of them to saddles, and drove the bonds from 26 other starts, and found 4 paths, repeats included. The choices were of these sorts: CBr₃ goes to the In atom and Br to the As atom; CBr₃ goes to the As atom and Br to the In atom. 3 of the lowest paths were then tried in DFT. The record gives one that runs downhill from the gas if there is one, and otherwise the lowest, preferring those without side reactions. Each saddle has a negative curvature in DFT, and was followed down on both sides. A lower path, or another reaction altogether, may exist. Any barrier between the gas and the path's start wasn't searched for in DFT.", "zero_point_terms": "They are harmonic, from the vibrations of 11 atoms at and around the reacting bonds, with all the others held. Each is for r²SCAN+rVV10's own states, and needn't suit a method whose value is between others. ", "warnings": "The optimiser's points go through the program's interface for dynamics, which can warn of a trajectory's energy whenever the search jumps to an unrelated structure. A real change of electronic state at a given structure shows against its single point, and is then listed as a doubt."}, "known_errors": ["This sort of step missed our check against measurements. Against 3 measured activation energies of hydrides' and HCl's sticking on Si(001) and Ge(001), with zero-point terms added and the lowest of our mechanisms for each, r²SCAN+rVV10 was off by 0.33 eV on average (98% of their mean size), and too low in each. On the same structures the error was 0.26 eV (77%) in HSE06-D3(BJ), 0.21 eV (62%) in rev-vdW-DF2, 0.19 eV (57%) in RPBE. An apparent activation energy of sticking is only a rough measure of the saddle's energy from the gas.", "In 94 random steps of this kind, a second search with two to four times the tries found a path more than 0.1 eV lower, or one with no barrier, in 6, where barriers averaged 1.0 eV. Six slower ones hadn't ended, and neither search can find a mechanism that wasn't among its routes.", "On our structures, mostly of non-metals, VASP's single points repeated 133 of r²SCAN+rVV10's barriers to 0.008 eV on average (1% of their mean size), and 159 reaction energies to 0.012 eV (1%). A finer k-mesh moved such values by under 0.01 eV on average (under 1%), and by 0.17 eV at most.", "Energies are electronic ones, extrapolated to no smearing, with no zero-point, thermal or entropy terms and no spin–orbit coupling. They hold for this slab and coverage, and the slab's size wasn't varied for this case."], "doubts": ["Some of these results are doubtful; see the notes after them."], "reacting_bonds": {"site_and_mechanism": "CBr₃ goes to the In atom and Br to the As atom", "bonds_to_form": ["C73–In8", "Br74–As4"], "bonds_to_break": ["C73–Br74"]}, "outcome": "Three saddles were found on the path.", "values": [{"quantity": "barrier, with further reactions"}, {"quantity": "saddle's energy from the gas", "definition": "The energy of saddle 1 less that of the reactants apart. It's negative where the saddle lies below the gas's level. In RPBE, another of the path's saddles or minima gives a larger value, which is the one given.", "eV": {"r²SCAN+rVV10": -0.29, "HSE06-D3(BJ)": -0.15, "rev-vdW-DF2": -0.22, "RPBE": 0.71}, "agreement": "The slab's 3 methods with dispersion agree on the sign, and span 0.14 eV, or 48% of r²SCAN+rVV10's value. RPBE, without dispersion, has the opposite sign to r²SCAN+rVV10.", "zero_point_term_to_add_eV": {"r²SCAN+rVV10": -0.02}}, {"quantity": "reverse barrier, with further reactions"}, {"quantity": "adsorption energy", "definition": "The energy of the adsorbed complex less that of the reactants apart. It's negative where the gas binds, before it reacts. Only places near the reacting sites were searched.", "eV": {"r²SCAN+rVV10": -0.69, "HSE06-D3(BJ)": -0.83, "rev-vdW-DF2": -0.61, "RPBE": 0.11}, "agreement": "The slab's 3 methods with dispersion agree on the sign, and span 0.22 eV, or 32% of r²SCAN+rVV10's value. RPBE, without dispersion, has the opposite sign to r²SCAN+rVV10.", "zero_point_term_to_add_eV": {"r²SCAN+rVV10": 0.0}}, {"quantity": "reaction energy", "definition": "The energy of the path's end less that of the reactants apart. It's negative where the step releases energy. The product is the minimum in which this path ends, and may not be the lowest.", "eV": {"r²SCAN+rVV10": -0.86, "HSE06-D3(BJ)": -1.03, "rev-vdW-DF2": -0.71, "RPBE": 0.45}, "agreement": "The slab's 3 methods with dispersion agree on the sign, and span 0.32 eV, or 37% of r²SCAN+rVV10's value. RPBE, without dispersion, has the opposite sign to r²SCAN+rVV10.", "zero_point_term_to_add_eV": {"r²SCAN+rVV10": -0.01}}, {"quantity": "reaction energy to the lowest product found", "definition": "The same equation's energy, to the lowest product of a separate search over sites and conformers, which a learned potential proposed and DFT relaxed. No path to that product was calculated. This case's series take this value. Its route or site, before it relaxed: CBr₃ goes to the As atom and Br to the In atom. In it As4 is bonded to C73, In7, In16 and In8; In8 is bonded to Br74, As5, As20 and As4; C73 is bonded to Br75, Br77, Br76 and As4; Br74 is bonded to In8.", "eV": {"r²SCAN+rVV10": -2.39, "HSE06-D3(BJ)": -2.68, "rev-vdW-DF2": -2.13, "RPBE": -0.98}, "agreement": "The slab's 3 methods with dispersion agree on the sign, and span 0.55 eV, or 23% of r²SCAN+rVV10's value. RPBE, without dispersion, has the same sign as r²SCAN+rVV10."}], "notes": ["Where two minima follow each other on the path, the saddle between them wasn't located. They can differ in conformation or in bonding.", "HSE06-D3(BJ)'s values are less sure, since the program warned of saddle 1 and saddle 2 (gap may close)."], "states": {"about": "All of these are r²SCAN+rVV10's, unless a key names another method. An atom's number is its place in the cell, and a bonded neighbour is any atom within about 1.3 times the sum of the covalent radii, which at a saddle can be a mere contact. Energies count from the surface before the step, with any arriving gas far away. An imaginary wavenumber is from DFT's curvature along a direction that the optimiser's model gave, so its size is a lower limit. Atoms' moments are Hirshfeld's. A slab's gap and edges are those of the whole thin slab at its k-points, surface states and underside included, so they aren't the material's own. Those points omit Γ, so they can overstate even the slab's gap, and serve only to compare states. Where a molecule has no bound empty level, its LUMO is a state of its box. The dipole is the whole cell's, and is positive where its positive end is on top.", "in_order": [{"state": "the surface before the step", "is": "a minimum", "bonded_neighbours_Å": {"As4": "In7 2.61, In8 2.61, In16 2.65", "In8": "As20 2.60, As5 2.61, As4 2.61"}, "bader_charges_e": {"As4": -0.68, "In8": 0.74}, "gap_eV": {"r²SCAN+rVV10": 1.79, "HSE06-D3(BJ)": 2.13}, "band_edges_from_the_vacuum_eV": {"r²SCAN+rVV10": {"highest_filled": -5.36, "lowest_empty": -3.57}, "HSE06-D3(BJ)": {"highest_filled": -5.51, "lowest_empty": -3.38}}, "dipole_e_Å": 0.12}, {"state": "the arriving gas", "is": "a molecule of CBr₄", "lengths_Å": {"C73–Br74": 1.94}, "bonded_neighbours_Å": {"C73": "Br74 1.94, Br75 1.94, Br77 1.94, Br76 1.94", "Br74": "C73 1.94"}, "bader_charges_e": {"C73": -0.02, "Br74": 0.01}, "homo_lumo_gap_eV": {"r²SCAN+rVV10": 3.76, "HSE06-D3(BJ)": 4.81}}, {"state": "the adsorbed complex", "is": "a minimum off the path, the lowest that was found with the gas whole, which may lie at another site", "energy_eV": -0.69, "lengths_Å": {"C73–Br74": 2.02, "Br76–In2": 3.02, "Br74–As5": 2.89}, "bonded_neighbours_Å": {"In2": "As11 2.62, As10 2.63, As14 2.63, Br76 3.02", "As5": "In9 2.61, In8 2.61, In17 2.65, Br74 2.89", "C73": "Br75 1.93, Br77 1.94, Br76 1.99, Br74 2.02", "Br74": "C73 2.02, As5 2.89", "Br76": "C73 1.99, In2 3.02"}, "bader_charges_e": {"In2": 0.81, "As5": -0.67, "C73": -0.06, "Br74": -0.05, "Br76": -0.09, "sum over the atoms from the gas": -0.21}, "gap_eV": {"r²SCAN+rVV10": 1.75, "HSE06-D3(BJ)": 2.14}, "dipole_e_Å": 0.06, "other_bonds_since_the_reactants": "In2–Br76 and As5–Br74 formed"}, {"state": "the path's start", "is": "a minimum", "energy_eV": -0.65, "lengths_Å": {"C73–In8": 4.44, "Br74–As4": 4.24, "C73–Br74": 1.98}, "other_bonds_since_the_reactants": "In7–Br74 and In8–Br76 formed"}, {"state": "saddle 1", "is": "a saddle", "energy_eV": -0.29, "lengths_Å": {"C73–In8": 4.24, "Br74–As4": 4.11, "C73–Br74": 2.57}, "angles_deg": {"Br74–C73–In8": 89, "C73–Br74–As4": 75}, "imaginary_wavenumber_per_cm": 129, "bonded_neighbours_Å": {"As4": "In8 2.60, In16 2.61, In7 2.64", "In8": "As4 2.60, As5 2.62, As20 2.63, Br76 3.13", "C73": "Br75 1.88, Br77 1.89, Br76 1.93", "Br74": "In7 2.68"}, "bader_charges_e": {"As4": -0.67, "In8": 0.78, "C73": -0.04, "Br74": -0.41, "sum over the atoms from the gas": -0.34}, "moments_muB": {"cell": 0.03, "C73": 0.29}, "gap_eV": {"r²SCAN+rVV10": 0.02, "HSE06-D3(BJ)": 0.04}, "dipole_e_Å": 0.24, "other_bonds_since_the_reactants": "In7–Br74 and In8–Br76 formed"}, {"state": "intermediate 1", "is": "a minimum", "energy_eV": -0.47, "lengths_Å": {"C73–In8": 3.97, "Br74–As4": 4.2, "C73–Br74": 3.49}, "other_bonds_since_the_reactants": "In7–Br74 and In8–Br76 formed"}, {"state": "intermediate 2", "is": "a minimum", "energy_eV": -0.59, "lengths_Å": {"C73–In8": 3.74, "Br74–As4": 4.39, "C73–Br74": 5.05}, "other_bonds_since_the_reactants": "In7–Br74 and In8–Br76 formed"}, {"state": "saddle 2", "is": "a saddle", "energy_eV": -0.46, "lengths_Å": {"C73–In8": 3.41, "Br74–As4": 4.37, "C73–Br74": 5.0}, "angles_deg": {"Br74–C73–In8": 82, "C73–Br74–As4": 52}, "imaginary_wavenumber_per_cm": 172, "bonded_neighbours_Å": {"As4": "In8 2.60, In16 2.62, In7 2.66", "In8": "As4 2.60, As5 2.60, As20 2.62", "C73": "Br77 1.85, Br75 1.85, Br76 1.88", "Br74": "In7 2.59"}, "bader_charges_e": {"As4": -0.66, "In8": 0.77, "C73": -0.19, "Br74": -0.59, "sum over the atoms from the gas": -0.53}, "moments_muB": {"cell": -0.01, "C73": -0.49, "As4": 0.11, "Br77": -0.11}, "gap_eV": {"r²SCAN+rVV10": 0.07, "HSE06-D3(BJ)": 0.16}, "dipole_e_Å": -0.01, "other_bonds_since_the_reactants": "In7–Br74 formed"}, {"state": "intermediate 3", "is": "a minimum", "energy_eV": -1.26, "lengths_Å": {"C73–In8": 2.27, "Br74–As4": 4.44, "C73–Br74": 4.77}, "bonded_neighbours_Å": {"As4": "In16 2.60, In7 2.66, In8 2.66", "In8": "C73 2.27, As5 2.62, As20 2.66, As4 2.66", "C73": "Br77 1.83, Br75 1.87, In8 2.27", "Br74": "In7 2.61"}, "bader_charges_e": {"As4": -0.69, "In8": 0.89, "C73": -0.27, "Br74": -0.59, "sum over the atoms from the gas": -1.04}, "gap_eV": {"r²SCAN+rVV10": 0.61, "HSE06-D3(BJ)": 1.0}, "dipole_e_Å": 0.08, "other_bonds_since_the_reactants": "In7–Br74 and As11–Br76 formed, and C73–Br76 parted"}, {"state": "intermediate 4", "is": "a minimum", "energy_eV": -1.02, "lengths_Å": {"C73–In8": 2.26, "Br74–As4": 4.19, "C73–Br74": 5.3}, "other_bonds_since_the_reactants": "In7–Br74 and In9–Br75 formed"}, {"state": "saddle 3", "is": "a saddle", "energy_eV": -0.46, "lengths_Å": {"C73–In8": 2.3, "Br74–As4": 2.99, "C73–Br74": 4.1}, "angles_deg": {"Br74–C73–In8": 69, "C73–Br74–As4": 69}, "imaginary_wavenumber_per_cm": 121, "bonded_neighbours_Å": {"As4": "In8 2.67, In16 2.69, In7 2.99", "In8": "C73 2.30, As5 2.63, As4 2.67, As20 2.68", "C73": "Br76 1.94, Br77 1.95, Br75 2.07, In8 2.30", "Br74": "In7 2.59"}, "bader_charges_e": {"As4": -0.42, "In8": 0.93, "C73": -0.24, "Br74": -0.45, "sum over the atoms from the gas": -1.0}, "moments_muB": {"cell": 0.0, "As4": -0.3}, "gap_eV": {"r²SCAN+rVV10": 0.07, "HSE06-D3(BJ)": 0.25}, "dipole_e_Å": -0.24, "other_bonds_since_the_reactants": "In7–Br74 and In9–Br75 formed"}, {"state": "the path's end", "is": "a minimum", "energy_eV": -0.86, "lengths_Å": {"C73–In8": 2.28, "Br74–As4": 2.5, "C73–Br74": 4.04}, "bonded_neighbours_Å": {"As4": "Br74 2.50, In8 2.65, In16 2.68", "In8": "C73 2.28, As5 2.60, As4 2.65, As20 2.67", "C73": "Br76 1.95, Br77 1.95, Br75 2.05, In8 2.28", "Br74": "As4 2.50, In7 2.70"}, "bader_charges_e": {"As4": -0.2, "In8": 0.92, "C73": -0.25, "Br74": -0.41, "sum over the atoms from the gas": -0.99}, "gap_eV": {"r²SCAN+rVV10": 1.55, "HSE06-D3(BJ)": 1.97}, "dipole_e_Å": -0.11, "other_bonds_since_the_reactants": "In7–Br74 and In9–Br75 formed, and As4–In7 parted"}]}, "structures": {"about": "Positions in Å of the reacting groups and the atoms that hold them, with the vacuum along +z. The slab is periodic in its plane, so two bonded atoms may be printed a cell apart. The minima and saddles are r²SCAN+rVV10's.", "the path's start": "As4 2.15 4.15 16.24; As5 6.45 4.26 16.30; In7 0.03 5.54 15.63; In8 4.27 5.54 15.62; In9 8.60 5.55 15.58; In16 2.15 2.95 13.91; As20 4.29 7.50 13.88; C73 2.10 7.37 19.04; Br74 0.49 7.67 17.94; Br75 2.07 5.59 19.76; Br76 3.75 7.64 17.98; Br77 2.09 8.70 20.44", "saddle 1": "As4 2.14 4.20 16.25; As5 6.46 4.27 16.29; In7 0.04 5.74 15.84; In8 4.27 5.56 15.65; In9 8.62 5.55 15.60; In16 2.13 3.00 13.93; As20 4.28 7.50 13.88; C73 2.55 7.38 19.07; Br74 0.31 7.53 17.81; Br75 2.57 5.63 19.77; Br76 4.00 7.75 17.86; Br77 2.31 8.76 20.33", "saddle 2": "As4 2.12 4.38 16.26; As5 6.46 4.25 16.26; In7 -0.09 5.81 15.95; In8 4.32 5.61 15.64; In9 8.63 5.53 15.59; In16 2.12 3.04 14.00; As20 4.30 7.54 13.87; C73 4.33 6.67 18.88; Br74 -0.50 7.47 17.89; Br75 5.15 5.26 19.74; Br76 5.37 7.98 18.00; Br77 2.51 6.96 19.01", "saddle 3": "As4 2.30 4.29 16.36; As5 6.55 3.89 16.20; In7 -0.24 5.73 15.71; In8 4.59 5.63 16.01; In9 8.49 5.53 15.73; In16 2.14 3.15 13.93; As20 4.35 7.42 14.02; C73 5.27 6.73 17.91; Br74 1.18 6.78 17.60; Br75 7.28 7.20 17.88; Br76 4.35 8.39 18.28; Br77 5.00 5.51 19.41", "the path's end": "As4 2.71 3.95 16.43; As5 6.65 3.83 16.20; In7 -0.56 5.86 15.51; In8 4.75 5.58 15.96; In9 8.50 5.53 15.68; In16 2.11 3.10 13.96; As20 4.37 7.39 14.03; C73 5.28 6.68 17.89; Br74 1.36 5.82 17.41; Br75 7.26 7.22 17.91; Br76 4.24 8.30 18.16; Br77 5.01 5.48 19.40"}, "notes_on_the_results": {"doubts": ["By intermediate 3, As11–Br76 formed, and C73–Br76 parted too. The equation doesn't show that, and the energies include it.", "The barrier counts from intermediate 3, in which a bond has already changed, and which lies 0.57 eV below the whole adsorbed gas."]}, "run_times": ["relaxations with the learned potential PET-MAD and D3(BJ) (72 atoms): 22 s on 8 vCPUs (AMD EPYC).", "search for the step's paths with the learned potential PET-MAD and D3(BJ) (77 atoms): 3,186 s on 16 vCPUs (Intel Xeon).", "r²SCAN+rVV10 relaxation in our DFT code, with the learned potential PET-MAD choosing the steps, 5 runs (72 to 77 atoms): 67 to 269 s each on 16 vCPUs (AMD EPYC, Intel Xeon).", "r²SCAN+rVV10 single point in our DFT code, with a search for lower electronic states, 20 runs (72 to 77 atoms): 137 to 1,724 s each on 16 vCPUs (AMD EPYC, Intel Xeon, Intel Xeon 6975P-C).", "r²SCAN+rVV10 relaxation of a molecule in our DFT code, with the learned potential PET-MAD choosing the steps (5 atoms): 15 s on 8 vCPUs (AMD EPYC).", "r²SCAN+rVV10 single point of a molecule in our DFT code, with a search for lower electronic states (5 atoms): 13 s on 8 vCPUs (AMD EPYC).", "r²SCAN+rVV10 search for saddles and their ends in our DFT code, with the learned potential PET-MAD choosing the steps, 2 runs (77 atoms): 5,111 to 14,646 s each on 16 vCPUs (AMD EPYC, Intel Xeon).", "rev-vdW-DF2 single point of a molecule in our DFT code, with a search for lower electronic states (5 atoms): 54 s on 8 vCPUs (Intel Xeon).", "RPBE single point of a molecule in our DFT code, with a search for lower electronic states (5 atoms): 26 s on 8 vCPUs (Intel Xeon).", "HSE06-D3(BJ) single point of a molecule in our DFT code, with a search for lower electronic states (5 atoms): 25 s on 8 vCPUs (AMD EPYC 9755).", "rev-vdW-DF2 single point in our DFT code, with a search for lower electronic states, 2 runs (72 to 77 atoms): 99 to 252 s each on 16 vCPUs (AMD EPYC, Intel Xeon).", "RPBE single point in our DFT code, with a search for lower electronic states, 2 runs (72 to 77 atoms): 258 to 296 s each on 16 vCPUs (Intel Xeon).", "HSE06-D3(BJ) single point in our DFT code, with a search for lower electronic states, 2 runs (72 to 77 atoms): 26 to 28 s each on one H100.", "rev-vdW-DF2 single points on 6 structures in our DFT code, with a search for lower electronic states (77 atoms): 1,187 s on 16 vCPUs (AMD EPYC).", "RPBE single points on 6 structures in our DFT code, with a search for lower electronic states (77 atoms): 1,173 s on 16 vCPUs (AMD EPYC).", "HSE06-D3(BJ) single points on 6 structures in our DFT code, with a search for lower electronic states (77 atoms): 234 s on one H100.", "r²SCAN+rVV10 force constants by finite differences in our DFT code, 7 runs (72 to 77 atoms): 1,332 to 26,405 s each on 16 vCPUs (AMD EPYC 9755, Intel Xeon).", "r²SCAN+rVV10 force constants by finite differences in our DFT code (5 atoms): 112 s on 8 vCPUs (AMD EPYC 9755).", "search for the lowest product with the learned potential PET-MAD and D3(BJ) (77 atoms): 267 s on 16 vCPUs (AMD EPYC).", "ωB97M-V single point in our DFT code, with a search for lower electronic states (77 atoms): 93 s on one H100."]}